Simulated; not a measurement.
{"formula": "Sr2MgAu3Sb4", "space_group": "P-4m2", "property": "Bader charges", "method": {"name": "r²SCAN+rVV10, with Bader's analysis of the density", "program": "our DFT code", "known_error": "In our tests on over 100 crystals, our DFT code's and VASP's mean charges of an element differed by 0.01 e in the median, and by about 0.3 e at most, in perchlorates, where our DFT code's match a calculation with all the electrons."}, "notes": ["Sites are numbered by element in the order of the structure's list, and are given only where an element's atoms differ by 0.05 e or more.", "A Bader charge is not an oxidation state: in a salt it's usually smaller, and in an alloy it also counts how the atoms share the space.", "Our own script averages the atoms' charges, and gives any maximum of the density on a bond between two like atoms of a non-metal or metalloid to those atoms.", "Electrons between the atoms, as in an electride, count as an atom's unless the density has a maximum there.", "The values leave out spin–orbit coupling."], "values": {"mean_charges_e": {"Sr": 1.47, "Mg": 1.57, "Au": -0.85, "Sb": -0.49}, "charges_of_unlike_sites_e": {"Sb1": -0.03, "Sb2": -0.04, "Sb3": -0.95}, "mean_basin_volumes_Å3": {"Sr": 20.8, "Mg": 7.2, "Au": 28.0, "Sb": 31.8}}, "structure": {"cell": {"a": 4.708, "c": 11.729}, "sites": [["Sr", "2g", 0, 0.5, 0.2591], ["Mg", "1a", 0, 0, 0], ["Au", "1b", 0.5, 0.5, 0], ["Au", "2g", 0, 0.5, 0.6362], ["Sb", "1c", 0.5, 0.5, 0.5], ["Sb", "1d", 0, 0, 0.5], ["Sb", "2g", 0, 0.5, 0.8625]], "relaxed_in": "r²SCAN+rVV10", "starting_structure": "a calculated one from the Alexandria database"}, "ground_state": {"method": "r²SCAN+rVV10", "program": "our DFT code", "energy_above_hull_meV_per_atom": 115, "magnetic_order": "none"}, "run_times": {"this_property": ["Our DFT code, r²SCAN+rVV10 single point with Bader charges (10 atoms, 384 k-points): 78 s on 4 vCPUs (Intel Xeon)."]}}